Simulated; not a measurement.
{"material": "amorphous Nb₂O₅ on 4H-SiC", "family": "amorphous insulators on GaN and silicon carbide", "design": {"channel": "4H-SiC", "host": "Nb", "guest": null, "share": 0.4, "nitrogen": 0}, "what": "one periodic stack of amorphous Nb₂O₅ and 4H-SiC(0001), with two interfaces", "formula": "Nb26C120H24O77Si120", "method": "Quenched from the melt with the learned potential PET-MAD, and partly relaxed in r²SCAN with the channel's inner planes held. The barriers use this stack's line-up, HSE06 edges for the channel, and dielectric-dependent PBE0 edges for the vibrating glass. The channel is two mirrored halves, whose backs are capped with hydrogen and face each other across a gap.", "check_against_measurements": {"summary": "Barriers for holes were compared with 18 photoemission values from three groups, mostly of simple oxides on GaN. A change of insulator within one group's values was 0.63 eV off, against 1.03 eV for predicting no change, but among the metal oxides alone it was hardly better than predicting no change. Barriers for electrons failed the same check (1.6 eV off, no better than no change), and oxynitrides, the interface's own dipole and the other properties are unchecked.", "properties": {"barrier for holes": {"bar": "missed, with an error in a change of 0.63 eV, where 0.5 was allowed and predicting no change gives 1.03", "least_change_taken_as_resolved": "0.65 eV"}}, "failed": {"barrier for electrons": "an error in a change of 1.63 eV, against a bar of 0.50 and 1.60 for predicting no change"}}, "caveats": ["The hybrid's gaps of these glasses can miss those of real films by about 2 eV either way. Silica's is 9.9 eV against a measured 8.9 (Afanas'ev and Stesmans, 2000), and MgO's barriers on GaN are 2.3 eV for holes and 0.1 for electrons, against a measured 1.2 and 2.8 (Supardan and colleagues, 2019)."], "caution": "Some of these results are doubtful; see the notes after them.", "quench_ps": 13.8, "barriers_ev": {"electrons": -0.167, "holes": 2.298}, "r2scan_gap_at_one_k_point_ev": 1.464, "largest_force_left_ev_angstrom": 0.071, "structure_from_learned_potential": {"lattice_angstrom": [[9.228, 5.328, 0.0], [-9.228, 5.328, 0.0], [0.0, 0.0, 50.181]], "sites_fractional": [["Si", 0.0019, 0.5046, 0.5464], ["Si", 0.1653, 0.833, 0.5465], ["Si", 0.0005, 0.0037, 0.5457], ["Si", 0.1678, 0.3351, 0.5466], ["Si", 0.3394, 0.6731, 0.548], ["Si", 0.3324, 0.168, 0.5452], ["Si", 0.5041, 0.5035, 0.5461], ["Si", 0.6669, 0.8362, 0.5462], ["Si", 0.5021, 0.0064, 0.5458], ["Si", 0.6682, 0.3367, 0.5456], ["Si", 0.8331, 0.6687, 0.5458], ["Si", 0.8334, 0.1683, 0.5452], ["C", 0.1706, 0.6689, 0.5341], ["C", 0.3323, 0.0007, 0.5338], ["C", 0.1678, 0.1697, 0.5334], ["C", 0.335, 0.5031, 0.5351], ["C", 0.5016, 0.8384, 0.5339], ["C", 0.5003, 0.3348, 0.5333], ["C", 0.668, 0.6702, 0.5333], ["C", 0.8331, 0.0017, 0.5333], ["C", 0.6688, 0.1707, 0.5333], ["C", 0.8344, 0.5023, 0.5334], ["C", 0.0001, 0.8359, 0.5339], ["C", 0.0014, 0.3364, 0.5341], ["Si", 0.1677, 0.667, 0.4964], ["Si", 0.3328, 0.9996, 0.4961], ["Si", 0.1669, 0.1673, 0.4958], ["Si", 0.3334, 0.5006, 0.4966], ["Si", 0.4999, 0.834, 0.4962], ["Si", 0.5, 0.3337, 0.4958], ["Si", 0.6669, 0.6674, 0.4959], ["Si", 0.8329, 0.9999, 0.4959], ["Si", 0.6671, 0.1673, 0.4958], ["Si", 0.8334, 0.5003, 0.4959], ["Si", 0.9999, 0.8337, 0.4961], ["Si", 0.0003, 0.3341, 0.4962], ["C", 0.1667, 0.5, 0.4835], ["C", 0.3333, 0.8333, 0.4835], ["C", 0.1667, 1.0, 0.4835], ["C", 0.3333, 0.3333, 0.4835], ["C", 0.5, 0.6667, 0.4835], ["C", 0.5, 0.1667, 0.4835], ["C", 0.6667, 0.5, 0.4835], ["C", 0.8333, 0.8333, 0.4835], ["C", 0.6667, 1.0, 0.4835], ["C", 0.8333, 0.3333, 0.4835], ["C", 0.0, 0.6667, 0.4835], ["C", 0.0, 0.1667, 0.4835], ["Si", 0.1667, 0.5, 0.4458], ["Si", 0.3333, 0.8333, 0.4458], ["Si", 0.1667, 1.0, 0.4458], ["Si", 0.3333, 0.3333, 0.4458], ["Si", 0.5, 0.6667, 0.4458], ["Si", 0.5, 0.1667, 0.4458], ["Si", 0.6667, 0.5, 0.4458], ["Si", 0.8333, 0.8333, 0.4458], ["Si", 0.6667, 1.0, 0.4458], ["Si", 0.8333, 0.3333, 0.4458], ["Si", 0.0, 0.6667, 0.4458], ["Si", 0.0, 0.1667, 0.4458], ["C", 0.1667, 0.6667, 0.4332], ["C", 0.3333, 0.0, 0.4332], ["C", 0.1667, 0.1667, 0.4332], ["C", 0.3333, 0.5, 0.4332], ["C", 0.5, 0.8333, 0.4332], ["C", 0.5, 0.3333, 0.4332], ["C", 0.6667, 0.6667, 0.4332], ["C", 0.8333, 0.0, 0.4332], ["C", 0.6667, 0.1667, 0.4332], ["C", 0.8333, 0.5, 0.4332], ["C", 0.0, 0.8333, 0.4332], ["C", 0.0, 0.3333, 0.4332], ["Si", 0.1667, 0.6667, 0.3956], ["Si", 0.3333, 0.0, 0.3956], ["Si", 0.1667, 0.1667, 0.3956], ["Si", 0.3333, 0.5, 0.3956], ["Si", 0.5, 0.8333, 0.3956], ["Si", 0.5, 0.3333, 0.3956], ["Si", 0.6667, 0.6667, 0.3956], ["Si", 0.8333, 0.0, 0.3956], ["Si", 0.6667, 0.1667, 0.3956], ["Si", 0.8333, 0.5, 0.3956], ["Si", 0.0, 0.8333, 0.3956], ["Si", 0.0, 0.3333, 0.3956], ["C", 1.0, 0.5, 0.3831], ["C", 0.1667, 0.8333, 0.3831], ["C", 0.0, 0.0, 0.3831], ["C", 0.1667, 0.3333, 0.3831], ["C", 0.3333, 0.6667, 0.3831], ["C", 0.3333, 0.1667, 0.3831], ["C", 0.5, 0.5, 0.3831], ["C", 0.6667, 0.8333, 0.3831], ["C", 0.5, 1.0, 0.3831], ["C", 0.6667, 0.3333, 0.3831], ["C", 0.8333, 0.6667, 0.3831], ["C", 0.8333, 0.1667, 0.3831], ["Si", 1.0, 0.5, 0.3454], ["Si", 0.1667, 0.8333, 0.3454], ["Si", 0.0, 0.0, 0.3454], ["Si", 0.1667, 0.3333, 0.3454], ["Si", 0.3333, 0.6667, 0.3454], ["Si", 0.3333, 0.1667, 0.3454], ["Si", 0.5, 0.5, 0.3454], ["Si", 0.6667, 0.8333, 0.3454], ["Si", 0.5, 1.0, 0.3454], ["Si", 0.6667, 0.3333, 0.3454], ["Si", 0.8333, 0.6667, 0.3454], ["Si", 0.8333, 0.1667, 0.3454], ["C", 0.1667, 0.6667, 0.3328], ["C", 0.3333, 0.0, 0.3328], ["C", 0.1667, 0.1667, 0.3328], ["C", 0.3333, 0.5, 0.3328], ["C", 0.5, 0.8333, 0.3328], ["C", 0.5, 0.3333, 0.3328], ["C", 0.6667, 0.6667, 0.3328], ["C", 0.8333, 0.0, 0.3328], ["C", 0.6667, 0.1667, 0.3328], ["C", 0.8333, 0.5, 0.3328], ["C", 0.0, 0.8333, 0.3328], ["C", 0.0, 0.3333, 0.3328], ["H", 0.1667, 0.6667, 0.3115], ["H", 0.3333, 0.0, 0.3115], ["H", 0.1667, 0.1667, 0.3115], ["H", 0.3333, 0.5, 0.3115], ["H", 0.5, 0.8333, 0.3115], ["H", 0.5, 0.3333, 0.3115], ["H", 0.6667, 0.6667, 0.3115], ["H", 0.8333, 0.0, 0.3115], ["H", 0.6667, 0.1667, 0.3115], ["H", 0.8333, 0.5, 0.3115], ["H", 0.0, 0.8333, 0.3115], ["H", 0.0, 0.3333, 0.3115], ["Si", 0.0026, 0.5059, 0.9996], ["Si", 0.1717, 0.8371, 0.9999], ["Si", 0.0003, 0.0034, 0.9995], ["Si", 0.1717, 0.3389, 0.9997], ["Si", 0.3339, 0.6683, 0.0003], ["Si", 0.3341, 0.1665, 0.9999], ["Si", 0.501, 0.5041, 0.0], ["Si", 0.6712, 0.8387, 0.9996], ["Si", 0.5031, 0.0061, 0.9998], ["Si", 0.6716, 0.3377, 0.9998], ["Si", 0.8339, 0.6666, 0.9997], ["Si", 0.834, 0.1685, 0.0002], ["C", 0.1687, 0.6698, 0.0128], ["C", 0.3358, 0.0022, 0.0131], ["C", 0.1682, 0.1694, 0.0119], ["C", 0.3357, 0.5037, 0.0132], ["C", 0.5021, 0.8368, 0.0115], ["C", 0.5021, 0.3359, 0.0115], ["C", 0.6689, 0.6701, 0.0121], ["C", 0.8356, 0.0035, 0.0131], ["C", 0.6689, 0.1705, 0.0128], ["C", 0.8356, 0.5026, 0.0129], ["C", 0.002, 0.8356, 0.0114], ["C", 0.0023, 0.337, 0.0115], ["Si", 0.1669, 0.6671, 0.0502], ["Si", 0.3337, 0.0002, 0.0503], ["Si", 0.1668, 0.1671, 0.0498], ["Si", 0.3337, 0.5006, 0.0503], ["Si", 0.5004, 0.834, 0.0497], ["Si", 0.5003, 0.3337, 0.0497], ["Si", 0.6671, 0.6673, 0.0499], ["Si", 0.8337, 0.0006, 0.0502], ["Si", 0.667, 0.1673, 0.0502], ["Si", 0.8337, 0.5003, 0.0502], ["Si", 0.0003, 0.8337, 0.0497], ["Si", 0.0004, 0.334, 0.0497], ["C", 0.1667, 0.5, 0.0626], ["C", 0.3333, 0.8333, 0.0626], ["C", 0.1667, 1.0, 0.0626], ["C", 0.3333, 0.3333, 0.0626], ["C", 0.5, 0.6667, 0.0626], ["C", 0.5, 0.1667, 0.0626], ["C", 0.6667, 0.5, 0.0626], ["C", 0.8333, 0.8333, 0.0626], ["C", 0.6667, 1.0, 0.0626], ["C", 0.8333, 0.3333, 0.0626], ["C", 0.0, 0.6667, 0.0626], ["C", 0.0, 0.1667, 0.0626], ["Si", 0.1667, 0.5, 0.1003], ["Si", 0.3333, 0.8333, 0.1003], ["Si", 0.1667, 1.0, 0.1003], ["Si", 0.3333, 0.3333, 0.1003], ["Si", 0.5, 0.6667, 0.1003], ["Si", 0.5, 0.1667, 0.1003], ["Si", 0.6667, 0.5, 0.1003], ["Si", 0.8333, 0.8333, 0.1003], ["Si", 0.6667, 1.0, 0.1003], ["Si", 0.8333, 0.3333, 0.1003], ["Si", 0.0, 0.6667, 0.1003], ["Si", 0.0, 0.1667, 0.1003], ["C", 0.1667, 0.6667, 0.1129], ["C", 0.3333, 0.0, 0.1129], ["C", 0.1667, 0.1667, 0.1129], ["C", 0.3333, 0.5, 0.1129], ["C", 0.5, 0.8333, 0.1129], ["C", 0.5, 0.3333, 0.1129], ["C", 0.6667, 0.6667, 0.1129], ["C", 0.8333, 0.0, 0.1129], ["C", 0.6667, 0.1667, 0.1129], ["C", 0.8333, 0.5, 0.1129], ["C", 0.0, 0.8333, 0.1129], ["C", 0.0, 0.3333, 0.1129], ["Si", 0.1667, 0.6667, 0.1505], ["Si", 0.3333, 0.0, 0.1505], ["Si", 0.1667, 0.1667, 0.1505], ["Si", 0.3333, 0.5, 0.1505], ["Si", 0.5, 0.8333, 0.1505], ["Si", 0.5, 0.3333, 0.1505], ["Si", 0.6667, 0.6667, 0.1505], ["Si", 0.8333, 0.0, 0.1505], ["Si", 0.6667, 0.1667, 0.1505], ["Si", 0.8333, 0.5, 0.1505], ["Si", 0.0, 0.8333, 0.1505], ["Si", 0.0, 0.3333, 0.1505], ["C", 1.0, 0.5, 0.163], ["C", 0.1667, 0.8333, 0.163], ["C", 0.0, 0.0, 0.163], ["C", 0.1667, 0.3333, 0.163], ["C", 0.3333, 0.6667, 0.163], ["C", 0.3333, 0.1667, 0.163], ["C", 0.5, 0.5, 0.163], ["C", 0.6667, 0.8333, 0.163], ["C", 0.5, 1.0, 0.163], ["C", 0.6667, 0.3333, 0.163], ["C", 0.8333, 0.6667, 0.163], ["C", 0.8333, 0.1667, 0.163], ["Si", 1.0, 0.5, 0.2007], ["Si", 0.1667, 0.8333, 0.2007], ["Si", 0.0, 0.0, 0.2007], ["Si", 0.1667, 0.3333, 0.2007], ["Si", 0.3333, 0.6667, 0.2007], ["Si", 0.3333, 0.1667, 0.2007], ["Si", 0.5, 0.5, 0.2007], ["Si", 0.6667, 0.8333, 0.2007], ["Si", 0.5, 1.0, 0.2007], ["Si", 0.6667, 0.3333, 0.2007], ["Si", 0.8333, 0.6667, 0.2007], ["Si", 0.8333, 0.1667, 0.2007], ["C", 0.1667, 0.6667, 0.2133], ["C", 0.3333, 0.0, 0.2133], ["C", 0.1667, 0.1667, 0.2133], ["C", 0.3333, 0.5, 0.2133], ["C", 0.5, 0.8333, 0.2133], ["C", 0.5, 0.3333, 0.2133], ["C", 0.6667, 0.6667, 0.2133], ["C", 0.8333, 0.0, 0.2133], ["C", 0.6667, 0.1667, 0.2133], ["C", 0.8333, 0.5, 0.2133], ["C", 0.0, 0.8333, 0.2133], ["C", 0.0, 0.3333, 0.2133], ["H", 0.1667, 0.6667, 0.2346], ["H", 0.3333, 0.0, 0.2346], ["H", 0.1667, 0.1667, 0.2346], ["H", 0.3333, 0.5, 0.2346], ["H", 0.5, 0.8333, 0.2346], ["H", 0.5, 0.3333, 0.2346], ["H", 0.6667, 0.6667, 0.2346], ["H", 0.8333, 0.0, 0.2346], ["H", 0.6667, 0.1667, 0.2346], ["H", 0.8333, 0.5, 0.2346], ["H", 0.0, 0.8333, 0.2346], ["H", 0.0, 0.3333, 0.2346], ["O", 0.0398, 0.8427, 0.6246], ["O", 0.6571, 0.8339, 0.5787], ["O", 0.1646, 0.3711, 0.8261], ["Nb", 0.9067, 0.9283, 0.8481], ["Nb", 0.6699, 0.5315, 0.6058], ["Nb", 0.9889, 0.1722, 0.5993], ["O", 0.1738, 0.1345, 0.7145], ["O", 0.9788, 0.3431, 0.7846], ["O", 0.454, 0.557, 0.8153], ["O", 0.9445, 0.0435, 0.6281], ["O", 0.0618, 0.034, 0.8718], ["O", 0.334, 0.5912, 0.6903], ["O", 0.71, 0.0351, 0.9231], ["O", 0.5029, 0.644, 0.919], ["O", 0.999, 0.3076, 0.6273], ["O", 0.222, 0.3282, 0.8751], ["Nb", 0.9316, 0.2885, 0.6622], ["Nb", 0.3292, 0.0189, 0.9401], ["O", 0.0067, 0.5271, 0.967], ["O", 0.3206, 0.6569, 0.9676], ["O", 0.038, 0.585, 0.7405], ["Nb", 0.1552, 0.1763, 0.8997], ["O", 0.6888, 0.8541, 0.9673], ["Nb", 0.0248, 0.6671, 0.6045], ["O", 0.9443, 0.8102, 0.8321], ["Nb", 0.2553, 0.6355, 0.6596], ["O", 0.3369, 0.1652, 0.5787], ["O", 0.6372, 0.6675, 0.6228], ["Nb", 0.528, 0.0228, 0.6609], ["O", 0.9382, 0.283, 0.7296], ["Nb", 0.4876, 0.1774, 0.5999], ["O", 0.0202, 0.1325, 0.7632], ["O", 0.8256, 0.646, 0.9672], ["O", 0.3218, 0.3313, 0.922], ["Nb", 0.2837, 0.1401, 0.6846], ["O", 0.143, 0.9399, 0.6786], ["O", 0.8052, 0.3442, 0.9239], ["O", 0.3161, 0.631, 0.8601], ["O", 0.9296, 0.0735, 0.8209], ["Nb", 0.056, 0.2374, 0.8002], ["O", 0.509, 0.0377, 0.578], ["O", 0.2558, 0.5683, 0.7728], ["Nb", 0.6423, 0.6609, 0.8959], ["O", 0.5091, 0.0273, 0.9673], ["O", 0.525, 0.5126, 0.5783], ["Nb", 0.0134, 0.1558, 0.7277], ["Nb", 0.4013, 0.4987, 0.7141], ["O", 0.005, 0.6421, 0.9234], ["O", 0.2078, 0.16, 0.6526], ["Nb", 0.8361, 0.9745, 0.9413], ["O", 0.5414, 0.3491, 0.6211], ["O", 0.8388, 0.1647, 0.5785], ["O", 0.0562, 0.481, 0.672], ["O", 0.3651, 0.6896, 0.5805], ["Nb", 0.5192, 0.7469, 0.608], ["O", 0.658, 0.3356, 0.5786], ["O", 0.003, 0.5203, 0.5788], ["O", 0.153, 0.3172, 0.5795], ["O", 0.4502, 0.1106, 0.6831], ["O", 0.3281, 0.1458, 0.9676], ["O", 0.7366, 0.8155, 0.8692], ["O", 0.4901, 0.5072, 0.9676], ["O", 0.0002, 0.0253, 0.5778], ["Nb", 0.0291, 0.9541, 0.6499], ["Nb", 0.0714, 0.4531, 0.7512], ["O", 0.2176, 0.0475, 0.9157], ["O", 0.3488, 0.832, 0.6661], ["O", 0.8105, 0.8324, 0.9193], ["Nb", 0.3392, 0.4914, 0.8506], ["O", 0.2096, 0.5318, 0.9235], ["O", 0.2547, 0.2975, 0.7854], ["O", 0.8399, 0.5515, 0.6222], ["Nb", 0.7285, 0.8564, 0.6946], ["Nb", 0.6795, 0.1692, 0.9407], ["O", 0.5074, 0.1404, 0.9234], ["O", 0.8474, 0.9639, 0.7226], ["O", 0.5641, 0.9025, 0.6283], ["O", 0.4094, 0.3581, 0.695], ["O", 0.8201, 0.1578, 0.9676], ["O", 0.1506, 0.8173, 0.5788], ["O", 0.1922, 0.3567, 0.9674], ["O", 0.4853, 0.5288, 0.7504], ["O", 0.7243, 0.1958, 0.6583], ["Nb", 0.3737, 0.4946, 0.7819], ["O", 0.9996, 0.1442, 0.9192], ["O", 0.8311, 0.6584, 0.5784], ["O", 0.3647, 0.6105, 0.6342], ["O", 0.9709, 0.1713, 0.6823], ["O", 0.2092, 0.399, 0.7298], ["Nb", 0.826, 0.5215, 0.9392], ["O", 0.521, 0.5328, 0.8699], ["O", 0.691, 0.344, 0.967], ["Nb", 0.1783, 0.6671, 0.9405], ["O", 0.1918, 0.8418, 0.9672], ["O", 0.7143, 0.5468, 0.9129], ["O", 0.306, 0.8403, 0.9241], ["O", 0.8475, 0.8439, 0.6687], ["O", 0.1414, 0.6538, 0.6289], ["O", 0.9859, 0.0021, 0.967], ["Nb", 0.3425, 0.4809, 0.942], ["O", 0.6006, 0.6732, 0.7057], ["O", 0.6237, 0.941, 0.6832], ["O", 0.4425, 0.0643, 0.6301]]}, "structure_after_r2scan": {"lattice_angstrom": [[9.228, 5.328, 0.0], [-9.228, 5.328, 0.0], [0.0, 0.0, 50.181]], "sites_fractional": [["Si", 0.9993, 0.4993, 0.5458], ["Si", 0.1632, 0.828, 0.5466], ["Si", 0.9987, 0.9989, 0.5453], ["Si", 0.1654, 0.3307, 0.5465], ["Si", 0.3361, 0.668, 0.5473], ["Si", 0.3306, 0.1637, 0.5453], ["Si", 0.5016, 0.5002, 0.5462], ["Si", 0.6649, 0.8319, 0.5461], ["Si", 0.5003, 0.0021, 0.5457], ["Si", 0.6659, 0.3327, 0.5456], ["Si", 0.8311, 0.6643, 0.5459], ["Si", 0.8318, 0.1642, 0.5451], ["C", 0.1681, 0.6647, 0.5339], ["C", 0.3303, 0.9967, 0.5339], ["C", 0.1664, 0.1659, 0.5334], ["C", 0.3327, 0.4988, 0.5348], ["C", 0.4997, 0.8347, 0.5339], ["C", 0.4983, 0.3316, 0.5336], ["C", 0.6664, 0.6665, 0.5334], ["C", 0.8314, 0.9979, 0.5333], ["C", 0.6674, 0.1673, 0.5334], ["C", 0.8322, 0.4984, 0.5334], ["C", 0.9985, 0.8317, 0.534], ["C", 0.9995, 0.3322, 0.5339], ["Si", 0.1674, 0.6664, 0.4962], ["Si", 0.3323, 0.9988, 0.4961], ["Si", 0.1669, 0.1667, 0.4958], ["Si", 0.3329, 0.4997, 0.4965], ["Si", 0.4997, 0.8335, 0.4961], ["Si", 0.4996, 0.3332, 0.4959], ["Si", 0.6668, 0.6668, 0.4959], ["Si", 0.8326, 0.9991, 0.4958], ["Si", 0.667, 0.1669, 0.4958], ["Si", 0.8329, 0.4995, 0.4959], ["Si", 0.9996, 0.8329, 0.4961], ["Si", 0.0001, 0.3333, 0.496], ["C", 0.1667, 0.5, 0.4835], ["C", 0.3333, 0.8333, 0.4835], ["C", 0.1667, 1.0, 0.4835], ["C", 0.3333, 0.3333, 0.4835], ["C", 0.5, 0.6667, 0.4835], ["C", 0.5, 0.1667, 0.4835], ["C", 0.6667, 0.5, 0.4835], ["C", 0.8333, 0.8333, 0.4835], ["C", 0.6667, 1.0, 0.4835], ["C", 0.8333, 0.3333, 0.4835], ["C", 0.0, 0.6667, 0.4835], ["C", 0.0, 0.1667, 0.4835], ["Si", 0.1667, 0.5, 0.4458], ["Si", 0.3333, 0.8333, 0.4458], ["Si", 0.1667, 1.0, 0.4458], ["Si", 0.3333, 0.3333, 0.4458], ["Si", 0.5, 0.6667, 0.4458], ["Si", 0.5, 0.1667, 0.4458], ["Si", 0.6667, 0.5, 0.4458], ["Si", 0.8333, 0.8333, 0.4458], ["Si", 0.6667, 1.0, 0.4458], ["Si", 0.8333, 0.3333, 0.4458], ["Si", 0.0, 0.6667, 0.4458], ["Si", 0.0, 0.1667, 0.4458], ["C", 0.1667, 0.6667, 0.4332], ["C", 0.3333, 0.0, 0.4332], ["C", 0.1667, 0.1667, 0.4332], ["C", 0.3333, 0.5, 0.4332], ["C", 0.5, 0.8333, 0.4332], ["C", 0.5, 0.3333, 0.4332], ["C", 0.6667, 0.6667, 0.4332], ["C", 0.8333, 0.0, 0.4332], ["C", 0.6667, 0.1667, 0.4332], ["C", 0.8333, 0.5, 0.4332], ["C", 0.0, 0.8333, 0.4332], ["C", 0.0, 0.3333, 0.4332], ["Si", 0.1667, 0.6667, 0.3956], ["Si", 0.3333, 0.0, 0.3956], ["Si", 0.1667, 0.1667, 0.3956], ["Si", 0.3333, 0.5, 0.3956], ["Si", 0.5, 0.8333, 0.3956], ["Si", 0.5, 0.3333, 0.3956], ["Si", 0.6667, 0.6667, 0.3956], ["Si", 0.8333, 0.0, 0.3956], ["Si", 0.6667, 0.1667, 0.3956], ["Si", 0.8333, 0.5, 0.3956], ["Si", 0.0, 0.8333, 0.3956], ["Si", 0.0, 0.3333, 0.3956], ["C", 1.0, 0.5, 0.3831], ["C", 0.1667, 0.8333, 0.3831], ["C", 0.0, 0.0, 0.3831], ["C", 0.1667, 0.3333, 0.3831], ["C", 0.3333, 0.6667, 0.3831], ["C", 0.3333, 0.1667, 0.3831], ["C", 0.5, 0.5, 0.3831], ["C", 0.6667, 0.8333, 0.3831], ["C", 0.5, 1.0, 0.3831], ["C", 0.6667, 0.3333, 0.3831], ["C", 0.8333, 0.6667, 0.3831], ["C", 0.8333, 0.1667, 0.3831], ["Si", 1.0, 0.5, 0.3454], ["Si", 0.1667, 0.8333, 0.3454], ["Si", 0.0, 0.0, 0.3454], ["Si", 0.1667, 0.3333, 0.3454], ["Si", 0.3333, 0.6667, 0.3454], ["Si", 0.3333, 0.1667, 0.3454], ["Si", 0.5, 0.5, 0.3454], ["Si", 0.6667, 0.8333, 0.3454], ["Si", 0.5, 1.0, 0.3454], ["Si", 0.6667, 0.3333, 0.3454], ["Si", 0.8333, 0.6667, 0.3454], ["Si", 0.8333, 0.1667, 0.3454], ["C", 0.1667, 0.6667, 0.3328], ["C", 0.3333, 0.0, 0.3328], ["C", 0.1667, 0.1667, 0.3328], ["C", 0.3333, 0.5, 0.3328], ["C", 0.5, 0.8333, 0.3328], ["C", 0.5, 0.3333, 0.3328], ["C", 0.6667, 0.6667, 0.3328], ["C", 0.8333, 0.0, 0.3328], ["C", 0.6667, 0.1667, 0.3328], ["C", 0.8333, 0.5, 0.3328], ["C", 0.0, 0.8333, 0.3328], ["C", 0.0, 0.3333, 0.3328], ["H", 0.1667, 0.6667, 0.3115], ["H", 0.3333, 0.0, 0.3115], ["H", 0.1667, 0.1667, 0.3115], ["H", 0.3333, 0.5, 0.3115], ["H", 0.5, 0.8333, 0.3115], ["H", 0.5, 0.3333, 0.3115], ["H", 0.6667, 0.6667, 0.3115], ["H", 0.8333, 0.0, 0.3115], ["H", 0.6667, 0.1667, 0.3115], ["H", 0.8333, 0.5, 0.3115], ["H", 0.0, 0.8333, 0.3115], ["H", 0.0, 0.3333, 0.3115], ["Si", 0.0012, 0.5038, 1.0], ["Si", 0.1705, 0.8349, 0.0002], ["Si", 0.9976, 0.0001, 0.9994], ["Si", 0.1686, 0.3356, 0.0], ["Si", 0.332, 0.6654, 0.0004], ["Si", 0.3323, 0.164, 0.0002], ["Si", 0.4983, 0.5009, 0.9999], ["Si", 0.6684, 0.8355, 1.0], ["Si", 0.5018, 0.0039, 0.0001], ["Si", 0.6704, 0.3352, 0.0001], ["Si", 0.832, 0.6639, 1.0], ["Si", 0.8321, 0.1655, 0.0004], ["C", 0.1674, 0.6678, 0.0129], ["C", 0.3346, 0.0004, 0.0132], ["C", 0.1661, 0.1666, 0.0118], ["C", 0.3337, 0.5009, 0.0132], ["C", 0.5001, 0.8344, 0.0116], ["C", 0.5008, 0.3337, 0.0115], ["C", 0.6667, 0.6672, 0.012], ["C", 0.8337, 0.0008, 0.0131], ["C", 0.6677, 0.1683, 0.0129], ["C", 0.8344, 0.5005, 0.0131], ["C", 0.0007, 0.8334, 0.0113], ["C", 0.0002, 0.3346, 0.0115], ["Si", 0.1667, 0.6668, 0.0502], ["Si", 0.3335, 0.9998, 0.0503], ["Si", 0.1663, 0.1664, 0.0498], ["Si", 0.3334, 0.5001, 0.0503], ["Si", 0.4999, 0.8335, 0.0498], ["Si", 0.5001, 0.3333, 0.0497], ["Si", 0.6666, 0.6667, 0.0499], ["Si", 0.8334, 0.0001, 0.0502], ["Si", 0.6667, 0.1669, 0.0502], ["Si", 0.8335, 0.4999, 0.0503], ["Si", 0.0001, 0.8332, 0.0496], ["Si", 0.9999, 0.3336, 0.0498], ["C", 0.1667, 0.5, 0.0626], ["C", 0.3333, 0.8333, 0.0626], ["C", 0.1667, 1.0, 0.0626], ["C", 0.3333, 0.3333, 0.0626], ["C", 0.5, 0.6667, 0.0626], ["C", 0.5, 0.1667, 0.0626], ["C", 0.6667, 0.5, 0.0626], ["C", 0.8333, 0.8333, 0.0626], ["C", 0.6667, 1.0, 0.0626], ["C", 0.8333, 0.3333, 0.0626], ["C", 0.0, 0.6667, 0.0626], ["C", 0.0, 0.1667, 0.0626], ["Si", 0.1667, 0.5, 0.1003], ["Si", 0.3333, 0.8333, 0.1003], ["Si", 0.1667, 1.0, 0.1003], ["Si", 0.3333, 0.3333, 0.1003], ["Si", 0.5, 0.6667, 0.1003], ["Si", 0.5, 0.1667, 0.1003], ["Si", 0.6667, 0.5, 0.1003], ["Si", 0.8333, 0.8333, 0.1003], ["Si", 0.6667, 1.0, 0.1003], ["Si", 0.8333, 0.3333, 0.1003], ["Si", 0.0, 0.6667, 0.1003], ["Si", 0.0, 0.1667, 0.1003], ["C", 0.1667, 0.6667, 0.1129], ["C", 0.3333, 0.0, 0.1129], ["C", 0.1667, 0.1667, 0.1129], ["C", 0.3333, 0.5, 0.1129], ["C", 0.5, 0.8333, 0.1129], ["C", 0.5, 0.3333, 0.1129], ["C", 0.6667, 0.6667, 0.1129], ["C", 0.8333, 0.0, 0.1129], ["C", 0.6667, 0.1667, 0.1129], ["C", 0.8333, 0.5, 0.1129], ["C", 0.0, 0.8333, 0.1129], ["C", 0.0, 0.3333, 0.1129], ["Si", 0.1667, 0.6667, 0.1505], ["Si", 0.3333, 0.0, 0.1505], ["Si", 0.1667, 0.1667, 0.1505], ["Si", 0.3333, 0.5, 0.1505], ["Si", 0.5, 0.8333, 0.1505], ["Si", 0.5, 0.3333, 0.1505], ["Si", 0.6667, 0.6667, 0.1505], ["Si", 0.8333, 0.0, 0.1505], ["Si", 0.6667, 0.1667, 0.1505], ["Si", 0.8333, 0.5, 0.1505], ["Si", 0.0, 0.8333, 0.1505], ["Si", 0.0, 0.3333, 0.1505], ["C", 1.0, 0.5, 0.163], ["C", 0.1667, 0.8333, 0.163], ["C", 0.0, 0.0, 0.163], ["C", 0.1667, 0.3333, 0.163], ["C", 0.3333, 0.6667, 0.163], ["C", 0.3333, 0.1667, 0.163], ["C", 0.5, 0.5, 0.163], ["C", 0.6667, 0.8333, 0.163], ["C", 0.5, 1.0, 0.163], ["C", 0.6667, 0.3333, 0.163], ["C", 0.8333, 0.6667, 0.163], ["C", 0.8333, 0.1667, 0.163], ["Si", 1.0, 0.5, 0.2007], ["Si", 0.1667, 0.8333, 0.2007], ["Si", 0.0, 0.0, 0.2007], ["Si", 0.1667, 0.3333, 0.2007], ["Si", 0.3333, 0.6667, 0.2007], ["Si", 0.3333, 0.1667, 0.2007], ["Si", 0.5, 0.5, 0.2007], ["Si", 0.6667, 0.8333, 0.2007], ["Si", 0.5, 1.0, 0.2007], ["Si", 0.6667, 0.3333, 0.2007], ["Si", 0.8333, 0.6667, 0.2007], ["Si", 0.8333, 0.1667, 0.2007], ["C", 0.1667, 0.6667, 0.2133], ["C", 0.3333, 0.0, 0.2133], ["C", 0.1667, 0.1667, 0.2133], ["C", 0.3333, 0.5, 0.2133], ["C", 0.5, 0.8333, 0.2133], ["C", 0.5, 0.3333, 0.2133], ["C", 0.6667, 0.6667, 0.2133], ["C", 0.8333, 0.0, 0.2133], ["C", 0.6667, 0.1667, 0.2133], ["C", 0.8333, 0.5, 0.2133], ["C", 0.0, 0.8333, 0.2133], ["C", 0.0, 0.3333, 0.2133], ["H", 0.1667, 0.6667, 0.2346], ["H", 0.3333, 0.0, 0.2346], ["H", 0.1667, 0.1667, 0.2346], ["H", 0.3333, 0.5, 0.2346], ["H", 0.5, 0.8333, 0.2346], ["H", 0.5, 0.3333, 0.2346], ["H", 0.6667, 0.6667, 0.2346], ["H", 0.8333, 0.0, 0.2346], ["H", 0.6667, 0.1667, 0.2346], ["H", 0.8333, 0.5, 0.2346], ["H", 0.0, 0.8333, 0.2346], ["H", 0.0, 0.3333, 0.2346], ["O", 0.0321, 0.8261, 0.6241], ["O", 0.653, 0.8258, 0.5787], ["O", 0.1689, 0.338, 0.8224], ["Nb", 0.9015, 0.8949, 0.849], ["Nb", 0.6648, 0.5174, 0.6056], ["Nb", 0.9863, 0.1616, 0.5986], ["O", 0.1563, 0.0938, 0.7152], ["O", 0.961, 0.2977, 0.7849], ["O", 0.4527, 0.5036, 0.8138], ["O", 0.9394, 0.0285, 0.6276], ["O", 0.0509, 0.006, 0.8731], ["O", 0.318, 0.5431, 0.6876], ["O", 0.7032, 0.0263, 0.9234], ["O", 0.494, 0.6305, 0.9189], ["O", 0.9915, 0.2883, 0.628], ["O", 0.213, 0.2997, 0.8731], ["Nb", 0.9193, 0.2596, 0.6625], ["Nb", 0.3324, 0.016, 0.9411], ["O", 0.0055, 0.5247, 0.9672], ["O", 0.317, 0.6512, 0.9677], ["O", 0.0184, 0.5457, 0.7445], ["Nb", 0.1466, 0.1562, 0.8998], ["O", 0.6816, 0.8471, 0.9675], ["Nb", 0.0192, 0.6526, 0.6038], ["O", 0.9414, 0.7736, 0.835], ["Nb", 0.2418, 0.6003, 0.6583], ["O", 0.3332, 0.1579, 0.5788], ["O", 0.6332, 0.6541, 0.6226], ["Nb", 0.5154, 0.989, 0.6598], ["O", 0.9229, 0.2486, 0.7291], ["Nb", 0.4823, 0.1664, 0.5997], ["O", 0.9985, 0.0941, 0.7621], ["O", 0.8234, 0.6418, 0.9674], ["O", 0.3079, 0.32, 0.9217], ["Nb", 0.2647, 0.0931, 0.6855], ["O", 0.1175, 0.9001, 0.6788], ["O", 0.8127, 0.3405, 0.9248], ["O", 0.3143, 0.5999, 0.8556], ["O", 0.9242, 0.0358, 0.8207], ["Nb", 0.0449, 0.1943, 0.7994], ["O", 0.5072, 0.0306, 0.5781], ["O", 0.2414, 0.5154, 0.7728], ["Nb", 0.6337, 0.6407, 0.897], ["O", 0.5079, 0.0245, 0.9674], ["O", 0.5186, 0.5097, 0.5786], ["Nb", 0.996, 0.1194, 0.7266], ["Nb", 0.3831, 0.4542, 0.7135], ["O", 0.0052, 0.6435, 0.9239], ["O", 0.1974, 0.1281, 0.6538], ["Nb", 0.8277, 0.9624, 0.9415], ["O", 0.5331, 0.3371, 0.6212], ["O", 0.8367, 0.1577, 0.5785], ["O", 0.0393, 0.4511, 0.6725], ["O", 0.3582, 0.6792, 0.5799], ["Nb", 0.5101, 0.7246, 0.6065], ["O", 0.6525, 0.3291, 0.5788], ["O", 0.9976, 0.5077, 0.5783], ["O", 0.1485, 0.3101, 0.5794], ["O", 0.4304, 0.0631, 0.6838], ["O", 0.3265, 0.1426, 0.9678], ["O", 0.7284, 0.7876, 0.8691], ["O", 0.4829, 0.4997, 0.9675], ["O", 0.9977, 0.0158, 0.5777], ["Nb", 0.0122, 0.9308, 0.6495], ["Nb", 0.0546, 0.4121, 0.7525], ["O", 0.2121, 0.0352, 0.9168], ["O", 0.3345, 0.7955, 0.6653], ["O", 0.7981, 0.8172, 0.9198], ["Nb", 0.3403, 0.4585, 0.8494], ["O", 0.2024, 0.5251, 0.9237], ["O", 0.2385, 0.2366, 0.7837], ["O", 0.8329, 0.5358, 0.6218], ["Nb", 0.7073, 0.8143, 0.6941], ["Nb", 0.6808, 0.166, 0.9409], ["O", 0.5086, 0.1428, 0.924], ["O", 0.8284, 0.9276, 0.7212], ["O", 0.547, 0.8771, 0.6275], ["O", 0.3933, 0.3123, 0.6958], ["O", 0.8172, 0.1523, 0.9677], ["O", 0.1482, 0.8069, 0.5789], ["O", 0.1841, 0.3496, 0.9676], ["O", 0.4632, 0.4744, 0.7499], ["O", 0.7104, 0.1615, 0.6594], ["Nb", 0.356, 0.4356, 0.7819], ["O", 0.992, 0.1289, 0.9189], ["O", 0.8276, 0.6502, 0.5786], ["O", 0.3535, 0.5844, 0.6321], ["O", 0.963, 0.1421, 0.6819], ["O", 0.1909, 0.3573, 0.7288], ["Nb", 0.8285, 0.5167, 0.9404], ["O", 0.5132, 0.5068, 0.871], ["O", 0.6914, 0.3404, 0.9672], ["Nb", 0.1782, 0.6648, 0.9408], ["O", 0.1922, 0.8391, 0.9674], ["O", 0.7053, 0.53, 0.9148], ["O", 0.3118, 0.8378, 0.9248], ["O", 0.8277, 0.8123, 0.6674], ["O", 0.1278, 0.6282, 0.6284], ["O", 0.9796, 0.9948, 0.967], ["Nb", 0.3326, 0.4697, 0.9423], ["O", 0.5814, 0.6333, 0.7065], ["O", 0.6058, 0.9013, 0.6824], ["O", 0.44, 0.0523, 0.6301]]}, "definitions": "The barrier for holes is the channel's valence edge less the insulator's, and that for electrons is the insulator's conduction edge less the channel's. By our own rule, the glass's valence edge passes over one filled level for every 20 anions, which in oxides usually puts it 0.2 to 0.7 eV under the highest, and with nitrogen can put it further. Its conduction edge passes over up to as many empty levels that are spread over fewer than ten atoms.", "notes_on_the_results": {"known_limit": "Against 12 measured cases on GaN and SiC, ten of this method's conduction edges were within about 0.8 eV, as often high as low. MgO's was about 3 eV too low, and that of an oxide of Al and Ti 1.5 eV too high. So a change in the barrier for electrons between insulators was no better than predicting none. "}, "run_times": ["r²SCAN and HSE06 on the channel's crystal (8 atoms): 8 s on 16 vCPUs (Intel Xeon).", "melt, quench and vibrations of the glass with PET-MAD, 6 runs (98 atoms): 1,696 to 1,790 s each on 4 vCPUs (Intel Xeon).", "r²SCAN relaxation of the glass in the DFT code, 6 runs (98 atoms): 217 to 749 s each on 16 vCPUs (AMD EPYC, Intel Xeon).", "levels of the glass in the DFT code, once with HSE06 and twice with dielectric-dependent PBE0, 6 runs (98 atoms): 242 to 459 s each on 16 vCPUs (AMD EPYC).", "melt and quench of the insulator on the channel with PET-MAD, 10 runs (271 atoms): 663 to 1,273 s each on 16 vCPUs (AMD EPYC, Intel Xeon).", "r²SCAN relaxation of the stack in the DFT code, 10 runs (367 atoms): 228 to 812 s each on 16 vCPUs (AMD EPYC)."]}